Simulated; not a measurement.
{"formula": "La3Bi5O12", "space_group": "I-43m", "property": "band gap under pressure", "method": {"name": "r²SCAN, from cells of slightly less and more volume with the shape and atoms relaxed, at 0 K", "program": "dft", "known_error": "In our tests of r²SCAN on nine mostly stiff crystals without moments, the gap's dE/d ln V was on average 1.0 eV from the measured one and its dE/dP 7 meV per GPa, though a soft crystal's error per GPa can be many times that."}, "notes": ["The slopes leave out spin–orbit coupling, which can change them.", "The remaining notes are on the crystal's structure and ground state.", "With spin–orbit coupling a gap in r²SCAN is usually too narrow, so it needn't be nearer the real one than the gap without."], "caution": "Some of these results are doubtful; see the notes after them.", "structure": {"cell": {"a": 11.355}, "sites": [["La", "12d", 0.25, 0.5, 0], ["Bi", "8c", 0.2446, 0.2446, 0.2446], ["Bi", "12e", 0.2786, 0, 0], ["O", "24g", 0.1032, 0.1032, 0.3884], ["O", "24g", 0.1359, 0.1359, 0.6621]], "relaxed_in": "r²SCAN", "starting_structure": "a guess, made by putting other elements into another crystal's structure, and relaxing or resizing it with learned potentials"}, "values": {"gap_slope_with_pressure_meV_per_GPa": null, "gap_slope_with_log_volume_eV": null, "least_direct_gap_slope_with_log_volume_eV": null, "hydrostatic_bulk_modulus_GPa": 55.6}, "ground_state": {"method": "r²SCAN", "program": "dft", "energy_above_hull_meV_per_atom": 0, "band_gap_eV": 3.29, "band_gap_with_spin_orbit_eV": 3.18, "magnetic_order": "none"}, "notes_on_the_results": {"notes": ["With 2% less and more volume (steps of 0.02 in ln V), and the shape and atoms relaxed, the pressure changes by +1.18 and −1.05 GPa, which is a bulk modulus of 55.6 GPa.", "The r²SCAN gap changes by −48 meV when squeezed and by +38 meV when stretched. Those make no single slope. The squeezed side alone gives a dE/d ln V of 2.38 eV and the stretched side 1.92, and neither counts as a result.", "The least direct gap changes by −44 meV when squeezed and by +35 meV when stretched. Those make no single slope. The squeezed side alone gives a dE/d ln V of 2.18 eV and the stretched side 1.75, and neither counts as a result.", "The remaining notes are on the crystal's structure and ground state.", "The ground state's band edges weren't searched for again with spin–orbit coupling, so its gap with that may be too wide.", "Without spin–orbit coupling, a wide gap in r²SCAN of an oxide of Bi is typically within about 10% of the measured edge of absorption."]}, "run_times": {"this_property": ["r²SCAN relaxation in a fixed cell, 3 runs (40 atoms, 4×4×4 k-mesh): from 27 s (3 steps) to 65 s (5 steps) on 16 vCPUs (AMD EPYC), summing to 2.4 min.", "r²SCAN single point with band energies, 3 runs (40 atoms, 3×3×3 k-mesh, bands at 19 k-points): 26 to 28 s each on 16 vCPUs (AMD EPYC), summing to 81 s.", "Together these used 59 vCPU-minutes."]}}